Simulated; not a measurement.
{"formula": "Rb2SnAs2S6", "space_group": "P-3", "property": "band gap", "method": {"name": "HSE06, without phonons or spin–orbit coupling, but for the values that name the coupling", "program": "dft", "known_error": "In our tests on 150 semiconductors to which it gave 1 to 4 eV, HSE06 missed the measured gap by 0.3 eV on average, and was up to about 1 eV too narrow in ionic ones."}, "notes": ["HSE06's band edges were sought on its k-mesh, at points where the ground state's bands lie at or near their edges, and where its own levels pointed to a narrower gap. So a place that symmetry doesn't fix is usually taken from those bands, and is only rough.", "The change that spin–orbit coupling makes to the gap is from HSE06 made self-consistent with it.", "Coordinates of k are in the reciprocal axes of the conventional cell."], "structure": {"cell": {"a": 6.742, "c": 7.421}, "sites": [["Rb", "2d", "1/3", "2/3", 0.394], ["Sn", "1a", 0, 0, 0], ["As", "2d", "1/3", "2/3", 0.93], ["S", "6g", 0.1316, 0.3361, 0.7776]], "relaxed_in": "r²SCAN+rVV10", "starting_structure": "a calculated one, made by putting other elements into a structure from the Materials Project or the Crystallography Open Database and relaxing it with the learned potential PET-OMat"}, "values": {"band_gap_eV": 1.72, "gap_type": "indirect", "valence_top_at": "near k = (0.01, 0.1, 0.48)", "conduction_bottom_at": "Γ", "least_direct_gap_eV": 1.8, "least_direct_gap_at": "Γ", "band_gap_with_spin_orbit_eV": 1.72, "least_direct_gap_with_spin_orbit_eV": 1.8}, "ground_state": {"method": "r²SCAN+rVV10", "program": "dft", "energy_above_hull_meV_per_atom": 0, "band_gap_eV": 1.2, "band_gap_with_spin_orbit_eV": 1.2, "magnetic_order": "none"}, "run_times": {"this_property": ["HSE06 single point with band energies, 2 runs (11 atoms, bands at 1 k-point): 12 s (18 k-points) and 32 s (4×4×4 k-mesh) on 16 vCPUs (Intel Xeon).", "HSE06+SOC single point with band energies (11 atoms, 18 k-points, bands at 1 k-point): 60 s on 16 vCPUs (Intel Xeon).", "Together these used 28 vCPU-minutes."]}}